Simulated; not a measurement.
{"material": "amorphous SiO₂/largely crystalline HfO₂ with an oxide layer of 75% Eu and 25% La", "family": "dipole layers between amorphous silica and largely crystalline hafnia", "design": {"dopant": "Eu", "codopant": "La", "share": 25}, "added_cations_1e14_per_cm2": {"Eu": 5.44, "La": 1.81}, "method": "Learned potentials made this structure. NEP89 quenched the two films, and PET-MAD relaxed them, and then, with every mass set to 25 u, melted the middle of the stack at 5000 K, held it at 3200 K for 4.5 ps, cooled it to 1400 K in 9 ps and then to 100 K, and relaxed it. r²SCAN in VASP at 420 eV (PAW, Γ point, dipole correction) then relaxed it for up to 12 steps, towards 0.12 eV/Å. Atoms tagged 0 stayed where the potentials put them, and those tagged 2 moved as one body. A threshold shift is the vacuum step of a blank, which is the same stack with a layer of HfO₂, less this stack's. The learned potential is poor for open 4f shells, so it melted Y in place of Eu, and only the DFT relaxation tells the two apart. There Eu is trivalent, with its 4f electrons held in the core, so their levels are left out of the gap. Our DFT code has no PAW file of Eu, Gd or Yb with 4f in the core, so VASP calculated these cells. The undoped ones are our DFT code's.", "check_against_measurements": "This method missed its check: for six elements, differences between mean shifts were 0.32 V off, where 0.25 was allowed and predicting no change gives 0.44. That supports a large change's direction, and not its size. The other quantities are unchecked. No measured shift was compared for Eu.", "limits": "There is no silicon channel, gate metal or fixed charge, and the layer was put at the interface by hand. The potentials have no explicit long-range electrostatics. PET-MAD's energies favour large dipoles more than r²SCAN's do, so it probably exaggerates differences between layers. The slab's free faces can set its gap. The melt's height is fixed by an assumed volume for each oxide, which the added thickness mostly repeats.", "note": "This is one small glass. Its step scatters from glass to glass by 0.6 to 1.2 V, depending on the layer, so only the mean of many is a prediction. A state's shares are of its weight inside VASP's PAW spheres, and another division would give other shares.", "zero_of_the_shifts": "The blank only adds HfO₂ to HfO₂, which should shift nothing, yet its vacuum step lies 0.26 ± 0.05 V from that of the stack with no layer, for an unknown cause. So the zero of these shifts is unsure by about that much, and those from the blank were mostly more negative than the measured ones.", "threshold_shift_of_all_cells_V": {"mean": -0.453, "standard_error": 0.068, "cells": 128, "mean_from_the_stack_with_no_layer": -0.188}, "r2SCAN": {"vacuum_step_hafnia_less_silica_eV": -0.756, "slab_gap_eV": 3.964, "highest_filled_state_shares": {"O": 0.92, "Si": 0.0, "Hf": 0.04, "Eu": 0.04, "La": 0.0}, "lowest_empty_state_shares": {"O": 0.15, "Si": 0.03, "Hf": 0.2, "Eu": 0.59, "La": 0.03}, "threshold_shift_V": -0.596, "largest_force_left_eV_per_angstrom": 0.502, "dopants": {"Eu": {"effective_coordination_number": 5.32, "oxygen_bond_angstrom": 2.315, "share_of_its_oxygens_on_Si": 0.3, "share_of_its_oxygens_on_Hf": 0.7}, "La": {"effective_coordination_number": 4.7, "oxygen_bond_angstrom": 2.411, "share_of_its_oxygens_on_Si": 0.27, "share_of_its_oxygens_on_Hf": 0.73}}, "Si_O_Si_bridges": 44, "oxygens_on_one_Si": 8, "O_O_bonds": 0}, "structure_from_the_learned_potentials": {"cell_angstrom": [10.5, 10.5, 29.0], "elements": "O O O O Si O O Si O Si O Si O O O O O Si Si O O Si Si Si O Si O O O Si O O O Si Si O O O Si O Si O O Si O Si O O Si O O O O O Si O O O O O O Si O Si Si O O O Si O O Si O O Hf O O O O O Hf O Hf Hf O O O Hf Hf O Hf Hf O O Hf Hf O O O O O O O O O Hf O O Hf Hf O O O O O O O Hf O O O Hf Hf Hf O Hf Hf O O O Hf O O O Hf O O O Hf O Hf O Hf O O Eu O Eu La O Eu O O O O O O O La Eu O Eu O Eu", "tags": "11101010110011101010101001111111010100000111000000000001100111001111000111221212221211212222211111112212122121221211212111211122221221122111212211111111111111111111", "positions_angstrom": [[2.516, 5.853, 11.278], [7.844, 7.985, 9.76], [9.715, 3.154, 11.826], [5.884, 2.443, 5.375], [9.938, 4.19, 13.102], [0.564, 1.267, 5.29], [5.926, 10.188, 12.406], [8.22, 1.629, 8.175], [8.889, 5.814, 8.662], [3.685, 5.389, 10.312], [4.979, 0.571, 7.141], [3.121, 4.092, 7.558], [0.746, 0.01, 12.322], [0.556, 9.159, 9.909], [1.993, 5.191, 15.992], [8.508, 2.124, 5.136], [7.914, 9.993, 15.331], [9.2, 8.319, 5.753], [1.385, 8.166, 8.911], [8.0, 7.351, 5.147], [5.754, 0.801, 9.856], [5.835, 0.018, 8.394], [8.372, 7.513, 11.267], [1.862, 1.843, 8.653], [3.276, 1.653, 5.507], [4.353, 7.806, 8.919], [8.609, 2.212, 9.652], [3.15, 5.019, 8.863], [0.827, 6.676, 9.245], [1.701, 6.434, 12.573], [0.068, 4.204, 9.7], [1.23, 7.921, 12.171], [7.012, 6.582, 7.424], [10.112, 5.726, 9.677], [3.934, 6.487, 6.045], [2.928, 8.352, 9.44], [9.583, 1.3, 7.372], [5.411, 6.386, 5.351], [4.66, 1.943, 6.325], [0.157, 7.94, 5.103], [6.974, 6.236, 5.822], [9.26, 8.738, 11.835], [3.167, 2.005, 9.582], [10.028, 2.785, 10.257], [1.915, 0.639, 7.561], [9.534, 1.0, 5.769], [1.792, 3.168, 7.69], [2.84, 7.321, 5.186], [8.152, 7.243, 8.384], [7.395, 0.229, 7.987], [2.162, 9.77, 5.3], [4.149, 7.168, 7.487], [7.429, 4.682, 5.504], [3.195, 5.057, 6.27], [1.643, 8.293, 5.683], [4.16, 1.476, 11.888], [4.756, 6.65, 10.08], [9.048, 9.944, 5.501], [7.467, 2.858, 7.417], [9.373, 6.215, 11.06], [4.399, 4.004, 10.876], [5.71, 1.016, 11.494], [4.41, 3.12, 7.414], [1.981, 0.748, 5.916], [3.363, 2.627, 11.078], [0.62, 1.729, 9.7], [5.437, 8.986, 8.757], [2.048, 2.995, 11.855], [7.337, 3.072, 5.809], [9.196, 7.953, 7.356], [1.437, 8.235, 7.28], [0.343, 9.172, 11.573], [5.513, 1.26, 19.189], [0.571, 8.224, 20.242], [2.289, 0.446, 23.469], [0.536, 6.845, 23.893], [2.923, 3.068, 14.624], [2.292, 9.693, 21.884], [7.992, 0.302, 19.729], [5.79, 9.7, 21.881], [9.288, 0.448, 23.467], [5.789, 7.173, 22.082], [9.305, 9.081, 19.56], [5.789, 0.45, 23.465], [9.0, 7.384, 18.404], [0.044, 3.299, 14.271], [5.789, 1.923, 22.075], [7.684, 4.26, 15.538], [7.54, 8.287, 22.365], [7.54, 4.405, 23.838], [5.789, 5.7, 23.47], [0.541, 3.033, 22.367], [4.04, 4.404, 23.842], [0.461, 3.088, 20.255], [3.669, 4.846, 14.742], [9.155, 0.83, 16.31], [5.476, 4.4, 15.643], [7.111, 6.953, 12.09], [0.903, 5.225, 18.599], [3.554, 5.444, 18.788], [0.539, 4.403, 23.838], [9.29, 7.168, 22.072], [0.351, 0.189, 19.683], [7.542, 6.847, 23.892], [5.947, 8.97, 17.908], [7.54, 3.037, 22.364], [2.289, 7.166, 22.079], [5.259, 8.905, 14.858], [4.038, 8.285, 22.369], [9.473, 1.658, 19.721], [7.54, 9.655, 23.84], [0.538, 9.652, 23.836], [7.805, 3.017, 20.215], [2.289, 1.916, 22.077], [3.108, 0.121, 18.303], [4.079, 8.894, 20.202], [4.037, 6.846, 23.897], [5.898, 3.413, 19.776], [9.29, 1.919, 22.077], [9.577, 2.173, 17.826], [3.945, 3.12, 20.287], [2.206, 3.998, 19.652], [4.039, 3.036, 22.367], [5.407, 5.458, 17.448], [8.373, 4.596, 13.588], [2.151, 9.474, 19.663], [2.289, 5.696, 23.47], [5.789, 4.451, 21.883], [4.038, 1.596, 23.893], [4.04, 9.654, 23.842], [4.092, 1.747, 17.764], [7.538, 1.597, 23.89], [9.287, 9.696, 21.882], [7.093, 6.133, 16.504], [6.009, 9.837, 19.77], [9.29, 4.446, 21.881], [0.539, 1.594, 23.896], [5.267, 3.45, 17.879], [2.271, 6.348, 17.589], [5.103, 5.36, 13.226], [9.289, 5.699, 23.464], [9.184, 9.791, 17.604], [0.54, 8.282, 22.364], [2.291, 4.445, 21.886], [2.369, 2.871, 17.976], [4.094, 9.098, 16.774], [7.672, 2.23, 15.562], [6.2, 0.499, 14.572], [9.002, 5.305, 19.133], [4.638, 0.774, 16.137], [6.582, 4.476, 12.083], [2.186, 8.29, 17.924], [0.435, 1.159, 15.582], [4.085, 6.731, 16.524], [2.821, 6.544, 13.727], [6.564, 2.268, 12.095], [9.224, 4.516, 16.674], [0.454, 5.448, 12.92], [5.051, 7.806, 12.975], [0.715, 3.399, 16.458], [6.556, 5.23, 19.127], [1.456, 1.71, 13.56], [7.46, 8.433, 20.287], [7.707, 8.279, 16.79]]}, "structure_after_r2SCAN": {"cell_angstrom": [10.5, 10.5, 29.0], "elements": "O O O O Si O O Si O Si O Si O O O O O Si Si O O Si Si Si O Si O O O Si O O O Si Si O O O Si O Si O O Si O Si O O Si O O O O O Si O O O O O O Si O Si Si O O O Si O O Si O O Hf O O O O O Hf O Hf Hf O O O Hf Hf O Hf Hf O O Hf Hf O O O O O O O O O Hf O O Hf Hf O O O O O O O Hf O O O Hf Hf Hf O Hf Hf O O O Hf O O O Hf O O O Hf O Hf O Hf O O Eu O Eu La O Eu O O O O O O O La Eu O Eu O Eu", "tags": "11101010110011101010101001111111010100000111000000000001100111001111000111221212221211212222211111112212122121221211212111211122221221122111212211111111111111111111", "positions_angstrom": [[2.766, 5.833, 11.318], [7.897, 7.902, 9.817], [9.782, 3.098, 11.788], [5.884, 2.443, 5.375], [10.323, 3.881, 13.162], [0.564, 1.267, 5.29], [5.902, 9.901, 12.225], [8.22, 1.629, 8.175], [8.95, 5.828, 8.625], [3.874, 5.312, 10.309], [4.979, 0.571, 7.141], [3.121, 4.092, 7.558], [0.946, -0.182, 12.225], [0.557, 8.885, 9.95], [2.447, 4.92, 15.997], [8.508, 2.124, 5.136], [8.863, 9.317, 15.005], [9.2, 8.319, 5.753], [1.46, 8.038, 8.898], [8.0, 7.351, 5.147], [5.746, 0.79, 9.842], [5.835, 0.018, 8.394], [8.538, 7.352, 11.267], [1.862, 1.843, 8.653], [3.276, 1.653, 5.507], [4.418, 7.779, 8.915], [8.618, 2.171, 9.659], [3.245, 4.968, 8.888], [1.013, 6.485, 9.081], [1.928, 6.263, 12.672], [0.075, 4.105, 9.592], [1.324, 7.72, 12.295], [7.012, 6.582, 7.424], [10.227, 5.656, 9.571], [3.934, 6.487, 6.045], [2.989, 8.312, 9.442], [9.583, 1.3, 7.372], [5.411, 6.386, 5.351], [4.66, 1.943, 6.325], [0.157, 7.94, 5.103], [6.974, 6.236, 5.822], [9.346, 8.601, 11.917], [3.224, 1.945, 9.507], [10.063, 2.722, 10.232], [1.915, 0.639, 7.561], [9.534, 1.0, 5.769], [1.792, 3.168, 7.69], [2.84, 7.321, 5.186], [8.152, 7.243, 8.384], [7.395, 0.229, 7.987], [2.162, 9.77, 5.3], [4.149, 7.168, 7.487], [7.429, 4.682, 5.504], [3.195, 5.057, 6.27], [1.643, 8.293, 5.683], [4.201, 1.399, 11.835], [4.893, 6.611, 10.014], [9.048, 9.944, 5.501], [7.467, 2.858, 7.417], [9.661, 6.186, 11.002], [4.571, 3.894, 10.792], [5.738, 0.834, 11.496], [4.41, 3.12, 7.414], [1.981, 0.748, 5.916], [3.498, 2.606, 10.968], [0.648, 1.653, 9.703], [5.488, 8.969, 8.728], [2.185, 2.98, 11.746], [7.337, 3.072, 5.809], [9.196, 7.953, 7.356], [1.437, 8.235, 7.28], [0.453, 8.945, 11.622], [6.638, 0.504, 18.889], [1.681, 7.426, 19.983], [3.401, -0.44, 23.181], [1.649, 5.959, 23.605], [3.343, 2.878, 14.668], [3.405, 8.807, 21.597], [9.049, -0.492, 19.582], [6.902, 8.814, 21.593], [10.4, -0.438, 23.179], [6.902, 6.287, 21.794], [10.407, 8.329, 19.285], [6.901, -0.436, 23.178], [10.239, 6.689, 18.058], [0.518, 2.848, 14.148], [6.901, 1.037, 21.788], [8.308, 3.524, 15.698], [8.653, 7.401, 22.077], [8.652, 3.519, 23.55], [6.901, 4.814, 23.182], [1.653, 2.147, 22.079], [5.153, 3.518, 23.554], [1.596, 2.158, 20.011], [4.167, 4.64, 14.784], [10.012, 0.171, 16.078], [6.073, 3.92, 15.403], [7.348, 6.636, 12.082], [1.776, 4.466, 18.628], [4.389, 4.814, 18.639], [1.652, 3.517, 23.55], [10.402, 6.282, 21.784], [1.384, -0.595, 19.436], [8.655, 5.961, 23.604], [7.057, 8.252, 17.643], [8.652, 2.151, 22.076], [3.402, 6.28, 21.791], [5.96, 8.357, 14.6], [5.15, 7.399, 22.081], [10.514, 0.888, 19.471], [8.652, 8.769, 23.552], [1.65, 8.766, 23.548], [8.888, 2.254, 19.951], [3.402, 1.03, 21.789], [4.136, -0.448, 18.202], [5.176, 8.124, 19.872], [5.15, 5.96, 23.609], [6.998, 2.644, 19.52], [10.403, 1.033, 21.79], [10.526, 1.44, 17.616], [5.023, 2.312, 19.948], [3.229, 3.252, 19.44], [5.151, 2.15, 22.079], [6.153, 4.808, 17.362], [8.813, 4.234, 13.828], [3.194, 8.81, 19.479], [3.401, 4.81, 23.182], [6.901, 3.565, 21.595], [5.151, 0.71, 23.605], [5.153, 8.768, 23.554], [5.117, 1.13, 17.604], [8.65, 0.711, 23.603], [10.399, 8.81, 21.594], [7.8, 5.457, 16.501], [7.128, 9.077, 19.5], [10.402, 3.559, 21.593], [1.652, 0.708, 23.608], [6.481, 2.762, 17.552], [2.944, 5.82, 17.632], [5.261, 5.14, 13.129], [10.401, 4.813, 23.176], [10.114, 9.156, 17.372], [1.652, 7.396, 22.076], [3.404, 3.559, 21.598], [3.426, 2.292, 17.677], [5.066, 8.459, 16.666], [8.477, 1.518, 15.459], [7.067, -0.1, 14.328], [9.865, 4.734, 19.099], [5.598, 0.192, 15.976], [6.975, 4.178, 12.391], [3.086, 7.777, 17.721], [1.246, 0.624, 15.336], [4.746, 6.029, 16.392], [3.081, 6.358, 13.798], [6.713, 1.936, 12.173], [9.87, 3.826, 16.775], [0.717, 5.214, 12.973], [5.203, 7.497, 12.773], [1.512, 2.859, 16.334], [7.396, 4.532, 19.012], [2.103, 1.364, 13.38], [8.592, 7.562, 19.981], [8.809, 7.521, 16.44]]}, "run_times": ["melt and quench of 2 cells with the learned potential PET-MAD, 64 runs (164 atoms): 1,841 to 7,386 s each on 4 vCPUs (AMD EPYC, Intel Xeon).", "r²SCAN relaxation in VASP, 128 runs (164 atoms): 1,684 to 7,032 s each on 16 vCPUs (AMD EPYC, Intel Xeon).", "HSE06 single point in VASP, 4 runs (164 atoms): 1,469 to 5,395 s each on 16 vCPUs (AMD EPYC, Intel Xeon)."]}